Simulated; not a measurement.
{"formula": "ScMn6Sn4Ge2", "space_group": "Amm2", "property": "orbital make-up of the electronic states", "method": {"name": "r²SCAN, with Löwdin's projections of the states", "program": "our DFT code", "known_error": "In our tests on 61 crystals, our DFT code and VASP agreed within 0.05 eV on a centre and 1 point on a share nine times in ten, but another choice of orbitals often changes a share by 10 to 60% of itself, and typically moves a centre by 0.1 eV, or by 0.3 for an early metal's d and 0.7 for a metal's p."}, "notes": ["Our DFT code projects the states on free atoms' orbitals, made orthogonal by Löwdin's method, and our own script averages over energy, so counts and shares are approximate.", "A shell's centre is the mean energy of the middle 80% of its filled states, over all its element's atoms, and its marks are the means around their 10% and 90% points. Its count includes its share of the bonds, so a formally empty shell has one too.", "Energies are from the Fermi level, and states are counted down to −12 eV, or −17 for Sc 3d, Sn 5s, Sn 5p, Ge 4s and Ge 4p. A shell may have gaps between its marks, so its centre is a mean and needn't be a level. Weight in a distant band can pull a mark far out, and the centre too.", "Densities of states are of both spins, and are converged to about 5%, except beside narrow peaks and in dips. Those at the Fermi level are averaged over about 0.1 eV, so beside a steep edge they take in its tail.", "The rest of the states lies in shells that aren't named, such as most elements' outer s, or in no orbital, as between the atoms. Most metals' empty p shells aren't projected on, so their neighbours' counts and shares take in part of that weight.", "The d shell of Sc is wide enough to take in part of the neighbours' states, so its weight in the filled states and at the Fermi level can be too high.", "These states are calculated without spin–orbit coupling, which would split Sn 5p.", "The remaining notes are on the crystal's structure and ground state.", "r²SCAN puts grey tin, the reference for Sn, about 0.1 eV per atom too far below white tin, the metal (against the real difference in Mehl et al., arXiv:2010.07168). So a metal's formation energy can be about 0.1 eV too high for each Sn atom, as our fit to measured intermetallics also finds, with a wide scatter. That changes its energy above the hull only where elemental Sn is a competing phase.", "r²SCAN can give a metal moments that are too large, or that the real one lacks, and can choose the wrong order.", "r²SCAN's large moments on Mn made several metals' volumes over 5% too large in our tests."], "caution": "The crystal's structure or ground state is in some doubt; see the notes after the results.", "values": {"filled_shells": {"Sc 3d": {"electrons_per_atom": 2.0, "centre_eV": -1.88, "lower_mark_eV": -6.1, "upper_mark_eV": -0.2}, "Mn 3d": {"electrons_per_atom": 5.7, "centre_eV": -2.81, "lower_mark_eV": -4.5, "upper_mark_eV": -0.8}, "Sn 5s": {"electrons_per_atom": 1.5, "centre_eV": -7.94, "lower_mark_eV": -10.2, "upper_mark_eV": -3.4}, "Sn 5p": {"electrons_per_atom": 3.1, "centre_eV": -3.32, "lower_mark_eV": -6.9, "upper_mark_eV": -0.9}, "Ge 4s": {"electrons_per_atom": 1.6, "centre_eV": -8.87, "lower_mark_eV": -11.1, "upper_mark_eV": -3.8}, "Ge 4p": {"electrons_per_atom": 3.0, "centre_eV": -3.51, "lower_mark_eV": -7.1, "upper_mark_eV": -0.9}}, "states_at_the_fermi_level_per_eV_per_atom": 0.42, "mean_states_per_eV_per_atom_in_ranges_from_the_fermi_level": {"−1.5 to 0 eV": 0.59, "−0.3 to 0 eV": 0.56, "0 to 0.3 eV": 0.5, "0 to 1.5 eV": 0.72}, "shares_at_the_fermi_level_percent": {"Mn 3d": 51, "Sc 3d": 18, "Sn 5p": 14, "Ge 4p": 7, "Sn 5s": 2, "Ge 4s": 1, "the rest": 7}, "states_at_the_fermi_level_per_eV_per_atom_of_its_element": {"Sc 3d": 0.97, "Mn 3d": 0.47, "Sn 5s": 0.032, "Sn 5p": 0.19, "Ge 4s": 0.029, "Ge 4p": 0.18}}, "structure": {"cell": {"a": 8.605, "b": 5.565, "c": 9.595}, "sites": [["Sc", "2a", 0, 0, 0], ["Mn", "4c", 0.2688, 0, 0.4981], ["Mn", "8f", 0.2619, 0.2489, 0.2482], ["Sn", "2a", 0, 0, 0.3329], ["Sn", "2a", 0, 0, 0.662], ["Sn", "4c", 0.3363, 0, 0.0015], ["Ge", "2b", 0.5, 0, 0.3212], ["Ge", "2b", 0.5, 0, 0.6698]], "relaxed_in": "r²SCAN", "starting_structure": "a calculated one from the Open Quantum Materials Database"}, "ground_state": {"method": "r²SCAN", "program": "our DFT code", "energy_above_hull_meV_per_atom": 58, "magnetic_order": "antiferromagnetic"}, "notes_on_the_results": {"notes": ["Within 1.5 eV of the Fermi level the density of states, per eV and atom and averaged over about 0.1 eV, is highest (0.98) at +1.35 eV. Within 1.5 eV of the Fermi level it is lowest (0.42) at the Fermi level.", "The remaining notes are on the crystal's structure and ground state.", "The crystal's structure is within 0.1 Å of space group Cmmm.", "The crystal's relaxation began in space group P6/mmm with 13 atoms in the primitive cell, and didn't keep that symmetry.", "Another structure of this formula, one from the Materials Project in space group P6/mmm, lies 45 meV per atom below the crystal.", "Against the structure on which the magnetic orders were first compared, the lowest one's relaxation strains the crystal by up to 1.2% and shifts atoms by up to 0.10 Å."]}, "run_times": {"this_property": ["Our DFT code, r²SCAN single point with density of states (26 atoms, 112 k-points, 672-point k-mesh for the density of states, spin-polarised): 16 min on 16 vCPUs (Intel Xeon)."]}}